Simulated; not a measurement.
{"formula": "Pb3Mg3(TeO6)(PO4)2", "space_group": "P321", "property": "Seebeck coefficient against doping and temperature", "of": {"carriers": "holes"}, "method": {"name": "Boltzmann equation at a constant relaxation time, on r²SCAN's bands with spin–orbit coupling", "program": "The DFT code and BoltzTraP2 26.3.1", "known_error": "In our only tests with gaps over 1 eV in r²SCAN, on three oxides and TiCoSb, whose gaps reach 2.2 eV, it fell short of all 14 measured coefficients, typically by a third."}, "notes": ["BoltzTraP2 interpolated the bands from 62 k-points that symmetry leaves distinct, and misses further points near the edges by about 3 meV.", "Each mass is that of one parabolic band with as many holes and the same conductivity or Seebeck coefficient.", "The values without an axis are for grains of all orientations side by side.", "While one sign of carrier conducts, the coefficient depends on how the relaxation time changes with energy, and not on its length. The second set of values has scattering in proportion to the density of states, which in doped crystals missed measurements by more, nearly always falling short, and sometimes had the wrong sign.", "The highest power factor is sought among the dopings of 10¹⁷ to 10²¹ per cm³ that give the coefficient the carriers' own sign, and leave the Fermi level within 0.5 eV of the gap.", "Doping only moves the Fermi level in the static crystal's bands, which is crude at 10²¹ per cm³. Phonon drag and polarons are left out, and whether the crystal can be so doped or so heated isn't calculated.", "The remaining notes are on the crystal's structure and ground state.", "The gap in r²SCAN is typically 20 to 30% too narrow, by our tests.", "With spin–orbit coupling a gap in r²SCAN is usually too narrow, so it needn't be nearer the real one than the gap without."], "values": {"net_doping_per_cm3": [1e+18, 1e+19, 1e+20, 1e+21], "seebeck_coefficient_microvolt_per_K": {"300 K": [639, 441, 251, 93], "600 K": [731, 533, 336, 146], "900 K": [776, 578, 380, 184]}, "seebeck_coefficient_with_scattering_by_density_of_states_microvolt_per_K": {"300 K": [547, 350, 165, 30], "600 K": [661, 463, 267, 86], "900 K": [722, 524, 326, 135]}, "seebeck_coefficient_by_axis_microvolt_per_K": {"a": {"300 K": [641, 444, 253, 87], "600 K": [727, 529, 332, 140], "900 K": [773, 575, 377, 182]}, "c": {"300 K": [630, 433, 246, 113], "600 K": [743, 545, 348, 163], "900 K": [784, 586, 388, 192]}}, "conductivity_over_relaxation_time_1e18_per_ohm_m_s": {"300 K": [0.0096, 0.096, 0.91, 6.7], "600 K": [0.0054, 0.054, 0.53, 4.2], "900 K": [0.0034, 0.034, 0.34, 2.9]}, "conductivity_over_relaxation_time_by_axis_1e18_per_ohm_m_s": {"a": {"300 K": [0.011, 0.11, 1.1, 7.8], "600 K": [0.0062, 0.062, 0.6, 4.8], "900 K": [0.0038, 0.038, 0.38, 3.2]}, "c": {"300 K": [0.0067, 0.067, 0.62, 4.5], "600 K": [0.0039, 0.039, 0.38, 3.2], "900 K": [0.0026, 0.026, 0.26, 2.2]}}, "fermi_level_below_the_valence_band_top_eV": {"300 K": [-0.13, -0.07, 0.0, 0.09], "600 K": [-0.33, -0.21, -0.09, 0.04], "900 K": [-0.56, -0.38, -0.2, -0.01]}, "conductivity_mass_in_electron_masses": {"300 K": [2.9, 2.9, 3.1, 4.2], "600 K": [5.2, 5.2, 5.3, 6.7], "900 K": [8.2, 8.3, 8.4, 9.8]}, "seebeck_mass_in_electron_masses": {"300 K": [3.1, 3.1, 3.2, 3.3], "600 K": [3.2, 3.2, 3.1, 2.9], "900 K": [3.0, 3.0, 3.0, 2.8]}, "highest_power_factor_over_relaxation_time_1e10_W_per_m_K2_s": {"300 K": 7.3, "600 K": 9.8, "900 K": 9.8}, "doping_at_that_power_factor_per_cm3": {"300 K": 4e+20, "600 K": 6e+20, "900 K": 9e+20}, "seebeck_coefficient_at_that_power_factor_microvolt_per_K": {"300 K": 154, "600 K": 189, "900 K": 197}, "gap_of_these_bands_eV": 3.65}, "structure": {"cell": {"a": 8.426, "c": 5.217}, "sites": [["Pb", "3e", 0.4026, 0, 0], ["Mg", "3f", 0.7493, 0, 0.5], ["P", "2d", "1/3", "2/3", 0.5472], ["Te", "1a", 0, 0, 0], ["O", "2d", "1/3", "2/3", 0.2542], ["O", "6g", 0.0878, 0.213, 0.2147], ["O", "6g", 0.1954, 0.7199, 0.6576]], "relaxed_in": "r²SCAN", "starting_structure": "a measured one from the Crystallography Open Database"}, "ground_state": {"method": "r²SCAN", "program": "dft", "energy_above_hull_meV_per_atom": 0, "magnetic_order": "none"}, "notes_on_the_results": {"notes": ["The bands have a gap of 3.65 eV, against a gap of 3.91 eV without spin–orbit coupling.", "Within 0.3 eV of their top, the valence bands have maxima at a point near k = (0, 0, 0.13) (2 valleys, in one spin–orbit branch), at a point near k = (0, 0, 0.17) (2 valleys, in one spin–orbit branch, 0.02 eV lower), at Γ (one valley, 0.07 eV lower) and at H (2 valleys, 0.26 eV lower). Here k is in the reciprocal axes of the conventional cell. Valleys with a barrier of under 15 meV between them count as one. Where the coupling parts the spins, a valley that is named for a point may lie beside it."]}, "run_times": {"this_property": ["r²SCAN+SOC single point with band energies, 3 runs (23 atoms, 36 k-points): from 12 s (bands at 4 k-points) to 1.8 min (bands at 68 k-points) on 16 vCPUs, summing to 3.1 min.", "BoltzTraP2, band interpolation and Boltzmann transport (23 atoms, 30 bands, 62 irreducible k-points): 9 s on 4 vCPUs (AMD EPYC).", "BoltzTraP2, band interpolation and search for valleys (23 atoms, 30 bands, 62 irreducible k-points): 2 s on 4 vCPUs (AMD EPYC).", "Together these used 51 vCPU-minutes."]}}